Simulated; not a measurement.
{"formula": "Rb2NaLiTe2", "space_group": "Ibam", "property": "effective masses", "method": {"name": "r²SCAN+rVV10 without spin–orbit coupling or phonons, as the bare bands' conductivity masses, averaged over each edge's carriers at 300 K", "program": "The DFT code and BoltzTraP2 26.3.1", "known_error": "In our tests against HSE06 with spin–orbit coupling, r²SCAN's mean masses were 8% off for the electrons of 12 semiconductors and 13% off for the holes of nine, which were mostly too light."}, "notes": ["A carrier's mass is the harmonic mean over directions.", "The distance to the next band is the least at one k-point, among the states within 0.1 eV of the edge.", "Spin–orbit coupling on its heavy atoms can change the masses markedly.", "Coordinates of k are in the reciprocal axes of the conventional cell.", "The remaining notes are on the crystal's structure and ground state.", "The gap in r²SCAN+rVV10 is typically 20 to 30% too narrow, by our tests.", "With spin–orbit coupling a gap in r²SCAN+rVV10 is usually too narrow, so it needn't be nearer the real one than the gap without."], "values": {"electron_mass_mₑ": 0.26, "electron_masses_by_direction_mₑ": {"along b": 0.24, "along a": 0.26, "along c": 0.27}, "electron_density_of_states_mass_mₑ": 0.25, "effective_density_of_conduction_states_at_300_K_per_cm3": 3.1e+18, "conduction_bottom_at": "Γ", "distance_to_the_next_conduction_band_eV": 0.6, "hole_mass_mₑ": 1.5, "hole_masses_by_direction_mₑ": {"along a": 1.0, "along c": 1.1, "along b": 22}, "hole_density_of_states_mass_mₑ": 3.2, "effective_density_of_valence_states_at_300_K_per_cm3": 1.4e+20, "valence_top_at": "zone-boundary point k = (0, 1, 0)", "distance_to_the_next_valence_band_eV": 0.0}, "structure": {"cell": {"a": 7.17, "b": 16.059, "c": 7.134}, "sites": [["Rb", "8j", 0.2463, 0.1697, 0], ["Na", "4a", 0, 0, 0.25], ["Li", "4b", 0.5, 0, 0.25], ["Te", "8j", 0.2314, 0.3997, 0]], "relaxed_in": "r²SCAN+rVV10", "starting_structure": "a calculated one from the Alexandria database"}, "ground_state": {"method": "r²SCAN+rVV10", "program": "dft", "energy_above_hull_meV_per_atom": 8, "magnetic_order": "none"}, "run_times": {"this_property": ["r²SCAN+rVV10 single point with band energies, 6 runs (12 atoms, 32 k-points): from 9 s (bands at 30 k-points) to 44 s (bands at 320 k-points) on 16 vCPUs (Intel Xeon), summing to 2.5 min.", "BoltzTraP2, band interpolation and Boltzmann transport (12 atoms, 7 bands, 623 irreducible k-points): 12 s on 4 vCPUs (AMD EPYC).", "Together these used 41 vCPU-minutes."]}}